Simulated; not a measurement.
{"formula": "Ca2IrPdN", "space_group": "P4/mmm", "property": "band gap", "method": {"name": "HSE06, without phonons or spin–orbit coupling, but for the values that name the coupling", "program": "dft", "known_error": "In our tests HSE06 closed several narrow gaps, of up to 0.3 eV, and an optical one of 0.75 eV. A zero can also be false where the real crystal has a lower symmetry."}, "notes": ["The calculation keeps the crystal's symmetry, so it could miss a gap that needs orbitals or charges to order, or atoms to pair."], "values": {"band_gap_eV": 0.0, "band_gap_with_spin_orbit_eV": 0.0}, "structure": {"cell": {"a": 5, "c": 3.725}, "sites": [["Ca", "2e", 0, 0.5, 0.5], ["Ir", "1a", 0, 0, 0], ["Pd", "1c", 0.5, 0.5, 0], ["N", "1b", 0, 0, 0.5]], "relaxed_in": "r²SCAN", "starting_structure": "a calculated one from the Alexandria database"}, "ground_state": {"method": "r²SCAN", "program": "dft", "energy_above_hull_meV_per_atom": 47, "band_gap_eV": 0.0, "band_gap_with_spin_orbit_eV": 0.0, "magnetic_order": "none"}, "notes_on_the_results": {"notes": ["When HSE06 is made self-consistent with spin–orbit coupling, there is still no gap."]}, "run_times": {"this_property": ["HSE06 single point with band energies (5 atoms, 224 k-points, bands at 7 k-points): 15 s on 16 vCPUs (AMD EPYC).", "HSE06 single point (5 atoms, 224 k-points): 13 s on 16 vCPUs (AMD EPYC).", "r²SCAN+SOC single point with band energies (5 atoms, 300 k-points, with a search for the band edges over many further k-points): 10 s on 16 vCPUs (AMD EPYC).", "HSE06+SOC single point with band energies (5 atoms, 224 k-points, bands at 2 k-points): 58 s on 16 vCPUs (AMD EPYC).", "Together these used 26 vCPU-minutes."]}}